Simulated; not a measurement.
{"formula": "CaFeTeO6", "space_group": "P312", "property": "lattice thermal conductivity", "of": {"temperature_K": 300}, "method": {"name": "the phonons' Boltzmann equation by relaxation times, with three-phonon and isotope scattering but none by spins, and wave-like tunnelling between branches, on forces from r²SCAN+U", "program": "The DFT code and phono3py 4.13, with our own scripts for the force constants", "known_error": "In our tests near 300 K, some in PBEsol, crystals that were too anharmonic for this method or had imaginary modes came out at 0.3 to 4 times the measured value."}, "notes": ["The crystal is taken as perfectly ordered, and any mixing of its elements on one kind of site, as in a solid solution, would usually lower the conductivity, and greatly if their masses differ widely.", "Wavevectors q are in the reciprocal axes of the conventional cell.", "The values leave out spin–orbit coupling.", "The remaining notes are on the crystal's structure and ground state.", "In our tests on oxides, the gap in r²SCAN with a U missed measured ones by 0.5 eV on average, and was about as often too wide as too narrow.", "r²SCAN+U can choose the wrong magnetic order, or give one to a crystal that really has none."], "caution": "Some of these results are doubtful; see the notes after them.", "structure": {"cell": {"a": 5.108, "c": 5.048}, "sites": [["Ca", "1a", 0, 0, 0], ["Fe", "1d", "1/3", "2/3", 0.5], ["Te", "1f", "2/3", "1/3", 0.5], ["O", "6l", 0.3739, 0.0032, 0.7125]], "relaxed_in": "r²SCAN+U (U = 2.5 eV on Fe)", "starting_structure": "a calculated one, made by putting other elements into a structure from the Materials Project or the Crystallography Open Database and relaxing it with the learned potential PET-OMat"}, "values": {"conductivity_W_per_m_K": null}, "ground_state": {"method": "r²SCAN+U", "program": "dft", "energy_above_hull_meV_per_atom": 33, "magnetic_order": "ferromagnetic", "kind_of_order_is_decided_in_this_method": false}, "notes_on_the_results": {"notes": ["The conductivity isn't settled, since the fitted force constants give imaginary phonons, among them one of 265i cm⁻¹ at q = (0, 0, 1/3) (in the Brillouin zone of P312), with 87% of its kinetic energy on O and 12% on Te. That may be the fit's error or a real instability.", "With the imaginary modes simply left out, phono3py gives 5.5 W/(m K) at 300 K, as a mean over directions, with principal values from 2.6 to 6.9. That is by relaxation times and tunnelling, and without four-phonon scattering. It may be far off, and counts as no value. In our test in DFT, five real crystals with modes of up to 110i cm⁻¹ came out at 0.3 to 1.9 times their measured conductivities.", "The forces are those of the ferromagnetic state that was calculated, at 0 K. Its spins or orbitals then have less symmetry than the crystal, so the fit averages the force constants over their domains, and misses the harmonic forces by 6.2%. Heat that the spins carry is left out, and so is their scattering of phonons. That scattering would lower the lattice's part, above all where the spins are disordered. In our test at 300 K, MnF₂, MnO and MnTe, and NiO and Fe₂O₃ with a U, came out at 0.7 to 1.4 times their measured conductivities, but Cr₂O₃ at 3.4 times.", "A separate calculation of its harmonic spectrum, by frozen waves, found no imaginary mode at its own wavevectors.", "The remaining notes are on the crystal's structure and ground state.", "The magnetic order is undecided, since the lowest states are too close to rank with confidence.", "A distortion to a lower symmetry strains the crystal by up to 2.7% and shifts atoms by up to 0.07 Å, which is averaged out in the structure that is given."]}, "run_times": {"this_property": ["Drawing of randomly displaced supercells: 2 s on 4 vCPUs (AMD EPYC).", "r²SCAN+U single point, 162 runs (spin-polarised): from 12 s (27 atoms, 16 k-points) to 71 s (45 atoms, 30 k-points) on 16 vCPUs, summing to 66 min.", "PBEsol+U single point, 10 runs (9 atoms, spin-polarised): from 8 s (48 k-points, light settings) to 34 s (384 k-points) on 4 vCPUs (AMD EPYC), summing to 2.8 min.", "PBEsol+U search for the lowest filling of the orbitals, 2 runs (9 atoms, 3×3×3 k-mesh, spin-polarised, light settings): 6 to 7 s each on 4 vCPUs (AMD EPYC).", "PBEsol+U relaxation (9 atoms, 180 k-points, spin-polarised, 9 steps): 22 s on 16 vCPUs (AMD EPYC).", "PBEsol+U single point with band energies (9 atoms, 360 k-points, bands at 297 k-points, spin-polarised): 23 s on 16 vCPUs (AMD EPYC).", "PBEsol+U single point with band energies (9 atoms, 360 k-points, bands at 10 k-points, spin-polarised): 26 s on 4 vCPUs (AMD EPYC).", "PBEsol+U DFPT permittivity and Born charges with their ground state (9 atoms, 360 k-points, further k-points of its own for the field's response, spin-polarised): 61 s on 16 vCPUs (AMD EPYC).", "phono3py, harmonic phonons, after a fit of force constants to given forces (9 atoms, 1,331 q-points): 54 s on 16 vCPUs (Intel Xeon).", "phono3py, phonon Boltzmann transport by relaxation times with three-phonon scattering, after a fit of force constants to given forces (9 atoms, 1,331 q-points): 2.8 min on 16 vCPUs (Intel Xeon).", "Together these used 19 vCPU-hours."]}}